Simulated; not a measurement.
{"formula": "PdCu", "space_group": "Pm-3m", "property": "surface energy and work function", "of": {"face": "(1 1 0)", "termination": "PdCu, with PdCu at 2.11 Å beneath it as cut"}, "method": {"name": "r²SCAN on a slab", "program": "dft", "known_error": "In our r²SCAN tests, work functions were 0.2 eV too low on average and up to 0.7 (37 faces of 16 crystals), and five elements' mean surface energies within 21% of measurement; compounds' are untested."}, "notes": ["The surface stress is rough: in our test on one face of a metal, it went from 0.8 to 1.9 N/m with the mesh and the thickness.", "The cut breaks 31.9 Pd–Cu (2.58 Å), 15.9 Cu–Cu (2.98 Å) and 15.9 Pd–Pd (2.98 Å) bonds per nm², for the two new faces together.", "The slab is bare and stoichiometric. A learned potential (PET-OMat) chose its cut and starting positions, from which r²SCAN relaxed it. A reconstruction may have been missed, and no other thickness was tried."], "caution": "The crystal's structure or ground state is in some doubt; see the notes after the results.", "structure": {"cell": {"a": 2.98}, "sites": [["Pd", "1a", 0, 0, 0], ["Cu", "1b", 0.5, 0.5, 0.5]], "relaxed_in": "r²SCAN", "starting_structure": "a measured one from the Crystallography Open Database", "slab": {"atoms": 14, "thickness_A": 14.7, "surface_cell": {"a": 2.98, "b": 4.21, "gamma": 90.0}}}, "values": {"surface_energy_J_per_m2": 1.64, "work_function_eV": 5.03, "tensile_surface_stress_averaged_over_directions_N_per_m": 1.8, "outer_atoms_move_out_from_slab_middle_A": {"Pd": -0.04, "Cu": -0.02}}, "ground_state": {"method": "r²SCAN", "program": "dft", "energy_above_hull_meV_per_atom": 0, "magnetic_order": "none"}, "notes_on_the_results": {"notes": ["The remaining notes are on the crystal's structure and ground state.", "Learned potentials relaxed some other structures of this formula and put them higher, and DFT didn't calculate them, so one may still be lower."]}, "run_times": {"this_property": ["The learned potential PET-OMat, first guess at the structure, which DFT may not use (2 atoms): 7 s on 4 vCPUs (AMD EPYC).", "The learned potential PET-OMat, screening and relaxations of candidate slabs, 3 runs (at most 112 atoms): from 19 s (1 face) to 47 s (7 faces) on 16 vCPUs (AMD EPYC), summing to 90 s.", "r²SCAN relaxation in a fixed cell, 4 runs (cell with vacuum): from 35 s (10 atoms, 169 k-points, 3 steps) to 4.1 min (36 atoms, 45 k-points, 4 steps) on 16 vCPUs, summing to 6.6 min.", "r²SCAN single point, 3 runs (cell with vacuum): from 30 s (18 atoms, 169 k-points) to 3.8 min (36 atoms, 104 k-points) on 16 vCPUs, summing to 5.0 min.", "r²SCAN single point, 5 runs: from 7 s (2 atoms, 7,942 k-points) to 2.4 min (4 atoms, 3,952 k-points) on 4 vCPUs, summing to 4.2 min.", "Together these used 3.8 vCPU-hours.", "These runs were for 4 cuts of its faces together."]}}